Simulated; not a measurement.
{"formula": "PbH4Se", "space_group": "Cmcm", "property": "Bader charges", "method": {"name": "r²SCAN+rVV10, with Bader's analysis of the density", "program": "our DFT code", "known_error": "In our tests on over 100 crystals, our DFT code's and VASP's mean charges of an element differed by 0.01 e in the median, and by about 0.3 e at most, in perchlorates, where our DFT code's match a calculation with all the electrons."}, "notes": ["A Bader charge is not an oxidation state: in a salt it's usually smaller, and in an alloy it also counts how the atoms share the space.", "Our own script averages the atoms' charges, and gives any maximum of the density on a bond between two like atoms of a non-metal or metalloid to those atoms.", "The values leave out spin–orbit coupling.", "The remaining notes are on the crystal's structure and ground state.", "The gap in r²SCAN+rVV10 is typically 20 to 30% too narrow, by our tests.", "With spin–orbit coupling a gap in r²SCAN+rVV10 is usually too narrow, so it needn't be nearer the real one than the gap without."], "values": {"mean_charges_e": {"Pb": 0.9, "H": -0.01, "Se": -0.86}, "mean_basin_volumes_Å3": {"Pb": 30.1, "H": 9.0, "Se": 34.9}}, "structure": {"cell": {"a": 6.153, "b": 15.952, "c": 4.177}, "sites": [["Pb", "4c", 0, 0.1833, 0.25], ["H", "8g", 0.204, 0.426, 0.25], ["H", "8g", 0.2132, 0.9602, 0.25], ["Se", "4c", 0, 0.6991, 0.25]], "relaxed_in": "r²SCAN+rVV10", "starting_structure": "a calculated one from the Alexandria database"}, "ground_state": {"method": "r²SCAN+rVV10", "program": "our DFT code", "energy_above_hull_meV_per_atom": 65, "magnetic_order": "none"}, "run_times": {"this_property": ["Our DFT code, r²SCAN+rVV10 single point with Bader charges (12 atoms, 192 k-points): 27 s on 4 vCPUs (Intel Xeon)."]}}